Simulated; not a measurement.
{"formula": "BaLuCuFeO5", "space_group": "P4mm", "property": "surface energy and band edges", "of": {"face": "(0 0 1)", "terminations": ["Cu, with 2 O at 0.16 Å beneath it as cut", "Ba, with O at 0.45 Å beneath it as cut"]}, "method": {"name": "r²SCAN+U (U = 2.5 eV on Fe) on a slab", "program": "dft"}, "notes": ["The cut breaks 27.2 Ba–O (2.91 Å) and 6.8 Cu–O (2.47 Å) bonds per nm², for the two new faces together.", "The slab's two sides differ, so its energy and stress are their means, and any pair of numbers is in the order of the terminations.", "With a U, the d or f electrons at a face may have several states, and no other was sought.", "The slab is bare and stoichiometric. A learned potential (PET-OMat) chose its cut.", "The remaining notes are on the crystal's structure and ground state.", "r²SCAN binds monovalent Cu in oxides too weakly against divalent Cu and the metal, by about 0.1 eV for each Cu atom in our test against measurement. So it makes Cu₂O unstable against CuO and Cu, though the real one is stable.", "r²SCAN+U can choose the wrong magnetic order, or give one to a crystal that really has none."], "caution": "Some of these results are doubtful; see the notes after them.", "structure": {"cell": {"a": 3.834, "c": 7.784}, "sites": [["Ba", "1a", 0, 0, 0], ["Lu", "1a", 0, 0, 0.4647], ["Cu", "1b", 0.5, 0.5, 0.26], ["Fe", "1b", 0.5, 0.5, 0.7043], ["O", "1b", 0.5, 0.5, 0.9424], ["O", "2c", 0.5, 0, 0.2809], ["O", "2c", 0.5, 0, 0.6346]], "relaxed_in": "r²SCAN+U (U = 2.5 eV on Fe)", "starting_structure": "a calculated one from the Materials Project", "slab": {"atoms": 54, "thickness_A": 23.4, "surface_cell": {"a": 5.42, "b": 5.42, "gamma": 90.0}}}, "values": {"mean_surface_energy_J_per_m2": null, "ionisation_energy_eV": null, "electron_affinity_eV": null}, "ground_state": {"method": "r²SCAN+U", "program": "dft", "energy_above_hull_meV_per_atom": 2, "magnetic_order": "antiferromagnetic"}, "notes_on_the_results": {"notes": ["Those differ slightly, which adds to the error of any difference between the runs, and can by itself fail a check.", "As cut, the slab seems to have an electric field inside, from a polar cut or from charge that passes between its sides, and it wasn't relaxed. Another termination of this face needn't have one. Such a field tilts a slab's levels, and makes its energy depend on its thickness. So its figures are unreliable, and none is given as a value.", "The remaining notes are on the crystal's structure and ground state.", "The crystal has moments on Cu, which has no U, and in our tests on such compounds the gap in r²SCAN+U was typically a third of HSE06's."], "on_the_method": {"known_error": "None applies, since it gives no value."}}, "run_times": {"this_property": ["The learned potential PET-OMat, first guess at the structure, which DFT may not use (18 atoms): 13 s on 4 vCPUs (AMD EPYC).", "The learned potential PET-OMat, screening and relaxations of candidate slabs, 8 runs: from 9 s (at most 96 atoms) to 4.1 min (at most 96 atoms, 9 faces) on 16 vCPUs, summing to 15 min.", "r²SCAN+U single point, 21 runs (spin-polarised): from 38 s (18 atoms, 192 k-points) to 22 min (90 atoms, 32 k-points, cell with vacuum) on 16 vCPUs, summing to 2.5 h.", "r²SCAN+U single point, 7 runs (spin-polarised, cell with vacuum): from 7.2 min (144 atoms, 32 k-points) to 65 min (162 atoms, 32 k-points) on 32 vCPUs, summing to 2.7 h.", "r²SCAN+U single point, 3 runs (18 atoms, spin-polarised): from 1.9 min (144 k-points) to 3.2 min (160 k-points) on 4 vCPUs (Intel Xeon), summing to 7.4 min.", "r²SCAN+U single point (90 atoms, 16 k-points, spin-polarised, cell with vacuum): 46 min on 16 vCPUs (Intel Xeon).", "r²SCAN+U single point (90 atoms, 64 k-points, spin-polarised, cell with vacuum): 2.3 h on 32 vCPUs (Intel Xeon).", "r²SCAN+U relaxation in a fixed cell, 2 runs (90 atoms, spin-polarised, cell with vacuum): 12 min (15 k-points, 6 steps) and 14 min (6 k-points, 7 steps) on 16 vCPUs (Intel Xeon).", "r²SCAN+U relaxation in a fixed cell (144 atoms, 15 k-points, spin-polarised, cell with vacuum, 7 steps): 21 min on 32 vCPUs (Intel Xeon).", "HSE06 single point with band energies (18 atoms, 32 k-points, bands at 2 k-points, spin-polarised): 55 s on 16 vCPUs (Intel Xeon).", "r²SCAN+U single point with band energies, 2 runs (18 atoms, bands at 1 k-point, spin-polarised): 9 s (32 k-points) and 19 s (147 k-points) on 4 vCPUs (AMD EPYC).", "HSE06 single point (90 atoms, 6 k-points, spin-polarised, cell with vacuum): 13 min on 32 vCPUs (Intel Xeon).", "Together these used 243 vCPU-hours.", "These runs were for 9 cuts of its faces together."]}}